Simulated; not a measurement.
{"subject": "β-Ga₂O₃ with W on 4.17% of the Ga sites (1.6×10²¹ cm⁻³)", "series": ["Dopants on 4.17% of the Ga sites of β-Ga₂O₃ (1.6×10²¹ cm⁻³)", "W on Ga in β-Ga₂O₃"], "host": {"name": "β-Ga₂O₃", "space_group": "C2/m", "conventional_vectors_ang": {"a": [12.256, 0.0, 0.005], "b": [0.0, 3.04, 0.0], "c": [-1.389, 0.0, 5.641]}, "about": "Its lattice was relaxed beforehand in our DFT code, with r²SCAN.", "conduction_edge_at": "Γ", "valence_edge_at": "a point 0.70 Å⁻¹ from Γ"}, "cell": {"about": "One neutral dopant in a periodic cell with the undoped lattice, so the dopants form an ordered array, all of them substitutional, with no pairs, clusters or compensating defects. It doesn't show whether so much can be dissolved, or how much of it would be active in a real sample. In particular, one neutral dopant can't form a negative DX centre by taking another's electron.", "formula": "Ga23O36W", "nearest_dopants_apart_ang": 8.7, "vectors_ang": [[4.74, 4.56, 5.643], [-4.74, 4.56, -5.643], [-7.517, 4.56, 5.638]]}, "structure": {"method": "r²SCAN in VASP 6.6.1 (our patched build), on a k-mesh of 3×3×3, through Γ, with our own optimiser. PBEsol first relaxed 9 starts with no symmetry in a cell of 60 atoms: the dopant on each of the 2 distinct sites, and on the best one or two, with its neighbours moved out or in, with a bond broken in either of two ways, and shaken. r²SCAN then relaxed the lowest few there, each with the symmetry that it nearly had, and the best once more with no symmetry and a bond stretched. That search was repeated in a cell of 30 atoms, where free electrons cost more, and its best form, if new, was tried too. A form with less symmetry is taken only if it's lower by about 0.03 eV. In r²SCAN, a dopant whose valence differs from the replaced atom's began with a moment, and unless one is given lost it, or was lower without it. A hybrid's own relaxation, which wasn't run, might trap a carrier that this leaves free. On a k-mesh of 4×4×4, shifted off Γ, the best form's forces were large, so it was relaxed again there. The other forms' energies are from before that, on the first mesh.", "known_error": "The search can miss a lower form for a dopant with two or more spare electrons. ", "site": "Ga 4i, beside 6 O", "point_group": "m", "keeps_the_site's_symmetry": true, "dopant's_move_ang": 0.02, "bonds_ang": ["O 2.047", "O 2.062", "O 2.062", "O 2.090", "O 2.127", "O 2.127"], "moment_bohr_magnetons": 2.82, "the_replaced_atom's_bonds_ang": ["O 1.938", "O 1.945", "O 1.945", "O 2.012", "O 2.073", "O 2.073"], "atoms_near_the_dopant_ang": ["W 0.000 0.000 0.000", "O 2.005 0.000 0.413", "O -0.400 1.620 1.212", "O -0.400 -1.619 1.212", "O -1.967 0.000 -0.705", "O 0.155 -1.600 -1.392", "O 0.155 1.601 -1.392", "Ga 0.000 3.082 0.018", "Ga 0.000 -3.082 0.018", "Ga -1.746 -1.535 -2.086", "Ga -1.746 1.536 -2.086", "Ga -3.269 0.000 0.641", "Ga 0.100 1.532 2.973", "Ga 0.100 -1.531 2.973", "O 1.091 0.000 3.216", "Ga 2.955 -1.546 0.654", "Ga 2.955 1.546 0.654", "O 2.464 0.000 -2.375", "Ga 1.496 1.532 -2.703", "Ga 1.496 -1.532 -2.703", "O -1.341 0.000 -3.219", "O 1.917 -3.041 0.366", "O 1.917 3.041 0.366", "O -2.742 0.000 2.400", "O -1.913 3.052 -0.678", "O -1.913 -3.052 -0.678"], "other_forms": [{"energy_over_it_eV": 1.09, "site": "Ga 4i, beside 6 O", "point_group": "m", "keeps_the_site's_symmetry": true, "dopant's_move_ang": 0.02, "bonds_ang": ["O 1.937", "O 2.009", "O 2.024", "O 2.024", "O 2.138", "O 2.138"]}, {"energy_over_it_eV": 1.41, "site": "Ga 4i, beside 4 O", "point_group": "m", "keeps_the_site's_symmetry": true, "dopant's_move_ang": 0.49, "bonds_ang": ["O 1.888", "O 1.934", "O 1.977", "O 1.977"], "moment_bohr_magnetons": 1.99}]}, "lattice_strain": {"method": "r²SCAN in VASP 6.6.1 (our patched build): the doped cell's stress, less the undoped cell's and corrected for the plane waves' cutoff and the forces left on its atoms, over the host's stiffness. This is the strain that would free the cell, to first order, averaged over the dopant's orientations. It includes the free carriers' own effect. The bands below are at the undoped lattice, and the gap's further change is the undoped host's under this strain, in r²SCAN.", "known_error": "Against measured lattices, for 17 dopants in Si, Ge, diamond, GaAs, GaSb and two oxides, the median error in the strain over the dopants' density was 0.25 Å³, or 9%, with every sign right, which passed our check. In those oxides, Nb's in SrTiO₃ was 1% too large, and Sn's in In₂O₃ 37% too small. It has no layered host. ", "mean_linear_strain_percent": 0.455, "by_axis_percent": {"along a": 0.471, "along b": 0.615, "normal to a and b": 0.279}, "linear_strain_over_the_dopants'_density_ang3": 2.87, "gap's_further_change_eV": -0.106}, "bands": {"method": "Each method is a self-consistent run in VASP 6.6.1 (our patched build) on the structure above, with a Gaussian smearing of 0.08 eV and no spin–orbit coupling. Our own script unfolds its orbitals by projecting them on the host's Bloch states. A doped cell's band edge is where most of the weight of the host's edge state has gone, so the dopant's own states may lie in the gap beyond it. Where the dopant splits degenerate states, an edge or valley is the mean of those that fold onto one k-point of the cell. Changes are from the same cell with no dopant, and an edge's own shift is against the mean potential at the cores of the host's atoms beyond the dopant's neighbours. A share on an atom is that of the weight within all the atoms' spheres. Carriers count as free where over half of their orbital (or 35%, if that gives a whole number of them) lies on the host's few states nearest the edge, or nearly all on its nearest dozen, and the edge itself holds some. Two filled orbitals that share one such state evenly count as one. The plane waves reach 430 eV, with the PAW files Ga_d_GW, O_GW and W_sv. The undoped host's Fermi surface for that many carriers comes from fine k-meshes of its primitive cell, in the same method, at 0 K, and gives the rigid bands' values. The unfolded band's shift and slope at one pair of k-points then give the values with the dopant, and those with the same carriers in a uniform background in its place. Those points lie away from the array's Bragg planes, on HSE06's surface for the nearest of 0.5, 1, 2 or 3 carriers in the cell. An ordered array also slows an orbital just by mixing in the host's states that it folds nearby, as a random alloy wouldn't. So the slope is divided by that which the same mixture of up to 14 of the nearest would have in the rigid bands. The Fermi level and the edges keep the array's repulsion between those states, except among nearly level ones, whose mean is taken. The optical mass is ne²/ε₀ωp², with ωp unscreened, so a measured plasma edge lies lower by about √ε∞. It has no enhancement by phonons. None of these functionals has the carriers' dynamical screening, which narrows a real doped crystal's gap, and only the hybrid has part of their exchange. The absorption edge is the lowest vertical transition that the carriers don't block, whether or not it's allowed, with no excitons or band tails. The band that holds no carriers is taken to shift as its edge does. The array folds host states near the conduction edge onto each other, and the dopant's self-consistent potential mixes them. The scattering potential is the root-mean-square matrix element between those that first become nearly level, about 1.21 eV from the edge and 0.67 Å⁻¹ apart, times the cell's volume. Where a second band is nearly level at the same wavevector, the mean includes the element with it too, which may be zero by symmetry. In the Born approximation the rate of scattering between them goes as its square. It isn't a mobility, and says nothing of scattering between other states. It's left out where the dopant mixes them strongly with further levels. Levels are from the doped cell's valence edge, and their ranges are over the k-points that were run. The dopant's own are the states with over a quarter of their weight on it, within the energies that were looked at.", "known_error": "The masses missed our check against measured plasma energies: for 10 pairs of host and dopant, HSE06's median error was 32%, and the meta-GGAs' 19 to 34%. In HSE06, Mo in In₂O₃ got no mass, and counts as a miss. P in Ge was within 1%, Sn in In₂O₃ about 10% too light, C in GaAs 45% too heavy, and Nb in SrTiO₃ 65% too light. Two labs' masses for Al in ZnO themselves differ by a factor of 1.8. The rise of the absorption edge, or of the Fermi level over the valence edge, missed our check: for 10 donors in oxides and GaN, HSE06's was always above the measured one, by a median of 0.24 eV, or 82%, and the meta-GGAs' by 0.23 to 0.29 eV. It had the right order in 39 of the 41 pairs of one lab's samples that differ by over 0.05 eV. The gap's narrowing by carriers missed our check: for Si in β-Ga₂O₃ and Zn in GaAs, HSE06 gave only about 12% of that inferred from measurements, and the meta-GGAs about 5%. Which of a dopant's carriers are bound, and its own levels, weren't checked against measurements, and one dopant in a cell can't be a mixture of charge states. Mo on 6.25% of In₂O₃'s In sites has no free electrons here in HSE06, though measured Mo-doped films have 2 to 5×10²⁰ cm⁻³. In our tests on F in ZnO and Al in Si, a cutoff of 620 eV with finer grids moved the meta-GGAs' change of gap, Fermi level and mass by at most 1%. For Al in 54 atoms of Si, a finer k-mesh moved HSE06's by 3%, 1% and under 1%. The array's shape matters. For 147 dopants in two shapes of cell, scaled to one concentration, r²SCAN's change of gap differed by a median of 0.012 eV (28% of it), and for one in ten by over 0.04 eV, or more than its own size. Between two shapes of cell, for 120 donors and acceptors in r²SCAN, the dopant's effect on the Fermi level differed by a median of 0.006 eV (2% of its depth), and for one in ten by over 0.04 eV (9%). Its effect on the mass differed by under 4% of the mass for nine in ten. ", "HSE06, a screened hybrid": {"k_mesh": "2×2×2, shifted off Γ", "spin": "It was started with a moment, and the array's moments are all parallel. An edge's level is the two spins' mean.", "outcome": "It gives no free carriers.", "moment_bohr_magnetons": {"cell": 3.0, "in_the_dopant's_sphere": 2.33, "in_its_neighbours'": 0.09}, "undoped_gap_eV": 4.149, "gap_change_eV": 0.15, "conduction_edge": {"shift_eV": 0.12, "weight_kept_percent": 93, "on_the_dopant_percent": 2.8, "minority_spin_over_majority_eV": 0.009}, "valence_edge": {"shift_eV": -0.03, "weight_kept_percent": 98, "on_the_dopant_percent": 0.1, "minority_spin_over_majority_eV": 0.032}, "gap_between_the_cell's_filled_and_empty_bands_at_the_k_points_run_eV": 0.401, "conduction_band_at_the_level_that_one_electron_for_each_dopant_would_reach": {"slope_over_the_undoped_band's": 0.99, "with_only_the_seven_nearest_put_down_to_the_array": 0.98, "with_the_array's_own_slowing": 0.97, "weight_kept_percent": 97, "on_the_dopant_percent": 0.7, "mostly_in_its_shell": "s", "on_the_replaced_atom_when_undoped_percent": 2.1}, "scattering_potential_for_electrons_eV_ang3": 52.0, "impurity_bands_in_the_gap": [{"spin": "majority", "mean_eV": 3.45, "range_eV": [3.39, 3.49], "filled_percent": 100, "on_the_dopant_percent": 80, "on_its_neighbours_percent": 9, "can_hold_electrons": 1}, {"spin": "majority", "mean_eV": 3.86, "range_eV": [3.78, 3.89], "filled_percent": 100, "on_the_dopant_percent": 79, "on_its_neighbours_percent": 14, "can_hold_electrons": 2}], "dopant's_own_levels": [{"shell": "d", "lies": "in the gap", "spin": "majority", "mean_eV": 3.45, "range_eV": [3.41, 3.49], "filled_percent": 100, "on_the_dopant_percent": 80}, {"shell": "d", "lies": "in the gap", "spin": "majority", "mean_eV": 3.86, "range_eV": [3.82, 3.89], "filled_percent": 100, "on_the_dopant_percent": 79}, {"shell": "d", "lies": "in the conduction band", "spin": "minority", "mean_eV": 7.55, "range_eV": [7.09, 8.01], "filled_percent": 0, "on_the_dopant_percent": 56}], "energies_looked_at_eV": [-1.1, 7.8], "notes": ["The cell's own gap is narrower than that between these edges, since other states lie between them."]}, "r²SCAN, a meta-GGA": {"k_mesh": "4×4×4, shifted off Γ", "spin": "It was started with a moment, and the array's moments are all parallel. An edge's level is the two spins' mean.", "outcome": "States that aren't host-like lie at the Fermi level and pin it, so each dopant gives about 0.12 free electrons to the host's conduction band, or 1.9×10²⁰ cm⁻³. That is our estimate of what the band holds once it has one Fermi level with those states, whose own levels are held fixed. The run's coarse k-mesh counts 0.15. It's more sensitive still to the dopant's bonds, which are r²SCAN's in every method. ", "moment_bohr_magnetons": {"cell": 2.82, "in_the_dopant's_sphere": 2.17, "in_its_neighbours'": 0.11}, "undoped_gap_eV": 2.964, "gap_change_eV": 0.154, "conduction_edge": {"shift_eV": 0.104, "weight_kept_percent": 80, "on_the_dopant_percent": 8.5, "split_in_the_majority_spin_between": [{"shift_eV": -0.185, "weight_percent": 16}, {"shift_eV": 0.102, "weight_percent": 80}], "minority_spin_over_majority_eV": 0.005}, "valence_edge": {"shift_eV": -0.05, "weight_kept_percent": 98, "on_the_dopant_percent": 0.1, "minority_spin_over_majority_eV": 0.017}, "free_electrons": {"with_the_dopant": {"fermi_level_above_the_conduction_edge_eV": 0.402, "fermi_level_above_the_valence_edge_eV": 3.521, "absorption_edge's_rise_eV": 0.548}, "undoped_with_rigid_bands": {"fermi_level_above_the_conduction_edge_eV": 0.419, "absorption_edge's_rise_eV": 0.419, "optical_mass_in_electron_masses": 0.32, "optical_mass_by_axis": {"along a": 0.325, "along b": 0.324, "normal to a and b": 0.312}, "unscreened_plasma_energy_eV": 0.906, "states_at_the_fermi_level_per_eV_cm3": 7.6e+20}, "rigid_bands'_change_with_spin_orbit_coupling": {"fermi_level's_depth_eV": 0.0, "optical_mass_percent": 0}}, "conduction_band_at_the_level_that_0.5_electrons_for_each_dopant_would_reach": {"slope_over_the_undoped_band's": 0.98, "with_only_the_seven_nearest_put_down_to_the_array": 0.97, "with_the_array's_own_slowing": 0.97, "weight_kept_percent": 96, "on_the_dopant_percent": 1.4, "mostly_in_its_shell": "d", "on_the_replaced_atom_when_undoped_percent": 2.2}, "scattering_potential_for_electrons_eV_ang3": 43.0, "impurity_bands_in_the_gap": [{"spin": "majority", "mean_eV": 2.91, "range_eV": [2.83, 2.95], "filled_percent": 100, "on_the_dopant_percent": 79, "on_its_neighbours_percent": 9, "can_hold_electrons": 1}], "dopant's_own_levels": [{"shell": "d", "lies": "in the gap", "spin": "majority", "mean_eV": 2.91, "range_eV": [2.85, 2.95], "filled_percent": 100, "on_the_dopant_percent": 79}, {"shell": "d", "lies": "in the conduction band", "spin": "majority", "mean_eV": 3.42, "range_eV": [3.31, 3.52], "filled_percent": 91, "on_the_dopant_percent": 77}, {"shell": "d", "lies": "in the conduction band", "spin": "minority", "mean_eV": 5.82, "range_eV": [5.33, 6.31], "filled_percent": 0, "on_the_dopant_percent": 61}], "energies_looked_at_eV": [-1.1, 6.6], "notes": ["The sampled k-points lie too far beyond this Fermi surface to give a mass with the dopant."]}, "TASK, a meta-GGA made for band gaps": {"k_mesh": "4×4×4, shifted off Γ", "spin": "It was started with a moment, and the array's moments are all parallel. An edge's level is the two spins' mean.", "outcome": "It gives no free carriers.", "moment_bohr_magnetons": {"cell": 3.0, "in_the_dopant's_sphere": 2.4, "in_its_neighbours'": 0.01}, "undoped_gap_eV": 4.058, "gap_change_eV": 0.144, "conduction_edge": {"shift_eV": 0.111, "weight_kept_percent": 92, "on_the_dopant_percent": 3.1, "minority_spin_over_majority_eV": 0.044}, "valence_edge": {"shift_eV": -0.033, "weight_kept_percent": 98, "on_the_dopant_percent": 0.1, "minority_spin_over_majority_eV": 0.017}, "gap_between_the_cell's_filled_and_empty_bands_at_the_k_points_run_eV": 0.231, "conduction_band_at_the_level_that_one_electron_for_each_dopant_would_reach": {"slope_over_the_undoped_band's": 0.99, "with_only_the_seven_nearest_put_down_to_the_array": 0.99, "with_the_array's_own_slowing": 0.97, "weight_kept_percent": 97, "on_the_dopant_percent": 0.7, "mostly_in_its_shell": "s", "on_the_replaced_atom_when_undoped_percent": 2.1}, "scattering_potential_for_electrons_eV_ang3": 52.0, "impurity_bands_in_the_gap": [{"spin": "majority", "mean_eV": 3.44, "range_eV": [3.38, 3.47], "filled_percent": 100, "on_the_dopant_percent": 81, "on_its_neighbours_percent": 9, "can_hold_electrons": 1}, {"spin": "majority", "mean_eV": 3.91, "range_eV": [3.85, 3.95], "filled_percent": 100, "on_the_dopant_percent": 78, "on_its_neighbours_percent": 14, "can_hold_electrons": 2}], "dopant's_own_levels": [{"shell": "d", "lies": "in the gap", "spin": "majority", "mean_eV": 3.44, "range_eV": [3.39, 3.47], "filled_percent": 100, "on_the_dopant_percent": 81}, {"shell": "d", "lies": "in the gap", "spin": "majority", "mean_eV": 3.91, "range_eV": [3.86, 3.95], "filled_percent": 100, "on_the_dopant_percent": 79}, {"shell": "d", "lies": "in the conduction band", "spin": "minority", "mean_eV": 7.26, "range_eV": [6.86, 7.64], "filled_percent": 0, "on_the_dopant_percent": 56}], "energies_looked_at_eV": [-1.2, 7.7], "notes": ["The cell's own gap is narrower than that between these edges, since other states lie between them."]}, "LAK, a meta-GGA made for gaps and bonding": {"k_mesh": "4×4×4, shifted off Γ", "spin": "It was started with a moment, and the array's moments are all parallel. An edge's level is the two spins' mean.", "outcome": "States that aren't host-like lie at the Fermi level and pin it, so each dopant gives about 0.05 free electrons to the host's conduction band, or 7.9×10¹⁹ cm⁻³. That is our estimate of what the band holds once it has one Fermi level with those states, whose own levels are held fixed. The run's coarse k-mesh counts 0.08. It's more sensitive still to the dopant's bonds, which are r²SCAN's in every method. ", "moment_bohr_magnetons": {"cell": 2.92, "in_the_dopant's_sphere": 2.26, "in_its_neighbours'": 0.12}, "undoped_gap_eV": 3.243, "gap_change_eV": 0.148, "conduction_edge": {"shift_eV": 0.107, "weight_kept_percent": 82, "on_the_dopant_percent": 8.2, "split_in_the_majority_spin_between": [{"shift_eV": -0.316, "weight_percent": 8}, {"shift_eV": 0.092, "weight_percent": 82}, {"shift_eV": 0.274, "weight_percent": 7}], "minority_spin_over_majority_eV": 0.029}, "valence_edge": {"shift_eV": -0.041, "weight_kept_percent": 98, "on_the_dopant_percent": 0.1, "minority_spin_over_majority_eV": 0.019}, "free_electrons": {"with_the_dopant": {"fermi_level_above_the_conduction_edge_eV": 0.23, "fermi_level_above_the_valence_edge_eV": 3.621, "absorption_edge's_rise_eV": 0.368}, "undoped_with_rigid_bands": {"fermi_level_above_the_conduction_edge_eV": 0.237, "absorption_edge's_rise_eV": 0.236, "optical_mass_in_electron_masses": 0.302, "optical_mass_by_axis": {"along a": 0.306, "along b": 0.305, "normal to a and b": 0.296}, "unscreened_plasma_energy_eV": 0.602, "states_at_the_fermi_level_per_eV_cm3": 5.3e+20}}, "conduction_band_at_the_level_that_one_electron_for_each_dopant_would_reach": {"slope_over_the_undoped_band's": 0.99, "with_only_the_seven_nearest_put_down_to_the_array": 0.98, "with_the_array's_own_slowing": 0.97, "weight_kept_percent": 97, "on_the_dopant_percent": 0.8, "mostly_in_its_shell": "s", "on_the_replaced_atom_when_undoped_percent": 2.1}, "scattering_potential_for_electrons_eV_ang3": 48.0, "impurity_bands_in_the_gap": [{"spin": "majority", "mean_eV": 3.03, "range_eV": [2.97, 3.07], "filled_percent": 100, "on_the_dopant_percent": 80, "on_its_neighbours_percent": 9, "can_hold_electrons": 1}], "dopant's_own_levels": [{"shell": "d", "lies": "in the gap", "spin": "majority", "mean_eV": 3.03, "range_eV": [2.98, 3.07], "filled_percent": 100, "on_the_dopant_percent": 80}, {"shell": "d", "lies": "in the conduction band", "spin": "majority", "mean_eV": 3.52, "range_eV": [3.43, 3.6], "filled_percent": 96, "on_the_dopant_percent": 78}, {"shell": "d", "lies": "in the conduction band", "spin": "minority", "mean_eV": 6.55, "range_eV": [6.16, 7.01], "filled_percent": 0, "on_the_dopant_percent": 53}], "energies_looked_at_eV": [-1.2, 6.9], "notes": ["The sampled k-points lie too far beyond this Fermi surface to give a mass with the dopant."]}, "agreement": "The methods disagree on the number of free carriers. At the undoped lattice the gap widens in HSE06, r²SCAN, TASK and LAK."}, "run_times": ["PBEsol relaxation of a doped cell in VASP, 18 runs (30 to 60 atoms): 95 to 850 s each on 8 vCPUs (AMD EPYC, Intel Xeon).", "r²SCAN relaxation of a doped cell in VASP, 12 runs (30 to 60 atoms): 842 to 3,886 s each on 32 vCPUs (AMD EPYC, Intel Xeon).", "r²SCAN relaxation of a doped cell in VASP (30 atoms): 1,098 s on 16 vCPUs (AMD EPYC).", "r²SCAN stress of the doped cell in VASP, 2 runs (60 atoms): 1,941 to 2,616 s each on 32 vCPUs (AMD EPYC).", "r²SCAN stress of the undoped cell in VASP (60 atoms): 1,383 s on 32 vCPUs (AMD EPYC).", "r²SCAN bands of the doped cell in VASP (60 atoms): 1,234 s on 32 vCPUs (Intel Xeon).", "r²SCAN bands of the undoped cell in VASP (60 atoms): 841 s on 32 vCPUs (AMD EPYC).", "TASK bands of the doped cell in VASP (60 atoms): 2,801 s on 32 vCPUs (AMD EPYC).", "TASK bands of the undoped cell in VASP (60 atoms): 1,125 s on 32 vCPUs (AMD EPYC).", "LAK bands of the doped cell in VASP (60 atoms): 1,689 s on 32 vCPUs (AMD EPYC).", "LAK bands of the undoped cell in VASP (60 atoms): 1,066 s on 32 vCPUs (AMD EPYC).", "HSE06 bands of the doped cell in VASP (60 atoms): 12,782 s on 32 vCPUs (AMD EPYC).", "HSE06 bands of the undoped cell in VASP (60 atoms): 4,177 s on 32 vCPUs (AMD EPYC)."]}